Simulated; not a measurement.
{"formula": "IrPdIn2", "space_group": "P4/mmm", "property": "orbital make-up of the electronic states", "method": {"name": "r²SCAN, with Löwdin's projections of the states", "program": "our DFT code", "known_error": "In our tests on 61 crystals, our DFT code and VASP agreed within 0.05 eV on a centre and 1 point on a share nine times in ten, but another choice of orbitals often changes a share by 10 to 60% of itself, and typically moves a centre by 0.1 eV, or by 0.3 for an early metal's d and 0.7 for a metal's p."}, "notes": ["Our DFT code projects the states on free atoms' orbitals, made orthogonal by Löwdin's method, and our own script averages over energy, so counts and shares are approximate.", "A shell's centre is the mean energy of the middle 80% of its filled states, over all its element's atoms, and its marks are the means around their 10% and 90% points. Its count includes its share of the bonds, so a formally empty shell has one too.", "Energies are from the Fermi level, and states are counted down to −12 eV, or −17 for In 5s and In 5p. A shell may have gaps between its marks, so its centre is a mean and needn't be a level. Weight in a distant band can pull a mark far out, and the centre too.", "Densities of states are of both spins, and are converged to about 5%, except beside narrow peaks and in dips. Those at the Fermi level are averaged over about 0.1 eV, so beside a steep edge they take in its tail.", "The rest of the states lies in shells that aren't named, such as most elements' outer s, or in no orbital, as between the atoms. Most metals' empty p shells aren't projected on, so their neighbours' counts and shares take in part of that weight.", "These states are calculated without spin–orbit coupling, which would split In 5p and Ir 5d."], "values": {"filled_shells": {"Ir 5d": {"electrons_per_atom": 8.2, "centre_eV": -2.68, "lower_mark_eV": -4.9, "upper_mark_eV": -1.1}, "Pd 4d": {"electrons_per_atom": 9.4, "centre_eV": -3.49, "lower_mark_eV": -5.1, "upper_mark_eV": -2.0}, "In 5s": {"electrons_per_atom": 1.0, "centre_eV": -7.19, "lower_mark_eV": -9.6, "upper_mark_eV": -3.9}, "In 5p": {"electrons_per_atom": 2.1, "centre_eV": -4.45, "lower_mark_eV": -8.3, "upper_mark_eV": -1.2}}, "states_at_the_fermi_level_per_eV_per_atom": 0.38, "mean_states_per_eV_per_atom_in_ranges_from_the_fermi_level": {"−1.5 to 0 eV": 0.41, "−0.3 to 0 eV": 0.44, "0 to 0.3 eV": 0.37, "0 to 1.5 eV": 0.35}, "shares_at_the_fermi_level_percent": {"Ir 5d": 41, "In 5p": 31, "Pd 4d": 12, "In 5s": 5, "the rest": 10}, "states_at_the_fermi_level_per_eV_per_atom_of_its_element": {"Ir 5d": 0.63, "Pd 4d": 0.19, "In 5s": 0.04, "In 5p": 0.24}}, "structure": {"cell": {"a": 4.709, "c": 3.081}, "sites": [["Ir", "1a", 0, 0, 0], ["Pd", "1c", 0.5, 0.5, 0], ["In", "2e", 0, 0.5, 0.5]], "relaxed_in": "r²SCAN", "starting_structure": "a calculated one from the Alexandria database"}, "ground_state": {"method": "r²SCAN", "program": "our DFT code", "energy_above_hull_meV_per_atom": 55, "magnetic_order": "none"}, "notes_on_the_results": {"notes": ["Within 1.5 eV of the Fermi level the density of states, per eV and atom and averaged over about 0.1 eV, is highest (0.91) at the lower end of that range. Within 1.5 eV of the Fermi level it is lowest (0.27) at +1.15 eV."]}, "run_times": {"this_property": ["Our DFT code, r²SCAN single point with density of states (4 atoms, 768 k-points, 4,116-point k-mesh for the density of states): 16 s on 4 vCPUs (AMD EPYC)."]}}